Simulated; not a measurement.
{"formula": "C10H7ClN4", "space_group": "P-1", "property": "spin–orbit splittings at the band edges", "method": {"name": "r²SCAN with spin–orbit coupling", "program": "dft", "known_error": "In our tests on 11 semiconductors with no atom heavier than tellurium, r²SCAN's split-off energies were typically 5% under the measured ones (in Carrier and Wei, arXiv:cond-mat/0403409), while its gaps are usually too narrow, and its spin splittings have had only one test against measurement (Sakano et al., arXiv:1205.3005)."}, "notes": ["The bands, and so the gap, were made self-consistent with spin–orbit coupling, with no atom moved.", "The crystal has an inversion, which with time reversal keeps every level twofold, so no band's spins are split.", "Coordinates of k are in the reciprocal axes of the conventional cell.", "The remaining notes are on the crystal's structure and ground state.", "In a crystal of molecules, the gap in r²SCAN+rVV10 was typically 35 to 45% narrower than by G₀W₀ in our tests."], "values": {"r²SCAN_gap_without_the_coupling_eV": 2.87, "r²SCAN_gap_with_the_coupling_eV": 2.86, "valence_top_at": "near k = (0.31, 0.52, 0.6)", "conduction_bottom_at": "zone-boundary point k = (0.5, 0.5, 0.5)", "valence_spin_splitting_meV": 0, "valence_spin_splitting_coefficient_α_eV_Å": 0, "conduction_spin_splitting_meV": 0, "conduction_spin_splitting_coefficient_α_eV_Å": 0}, "structure": {"cell": {"a": 6.675, "b": 7.499, "c": 9.811, "alpha": 76.19, "beta": 82.38, "gamma": 77.09}, "sites": [["C", "2i", 0.1553, 0.2583, 0.1484], ["C", "2i", 0.1806, 0.21, 0.7946], ["C", "2i", 0.1861, 0.1763, 0.0301], ["C", "2i", 0.1912, 0.148, 0.2798], ["C", "2i", 0.247, 0.018, 0.7986], ["C", "2i", 0.2517, 0.9783, 0.0503], ["C", "2i", 0.2566, 0.9511, 0.3011], ["C", "2i", 0.2824, 0.9013, 0.9283], ["C", "2i", 0.2842, 0.8693, 0.1865], ["C", "2i", 0.2977, 0.8355, 0.4454], ["H", "2i", 0.1016, 0.409, 0.1323], ["H", "2i", 0.1692, 0.2133, 0.3698], ["H", "2i", 0.1629, 0.8585, 0.5205], ["H", "2i", 0.2667, 0.9658, 0.703], ["H", "2i", 0.3323, 0.7188, 0.2005], ["H", "2i", 0.3388, 0.6863, 0.4462], ["H", "2i", 0.4256, 0.8726, 0.4849], ["N", "2i", 0.1508, 0.2902, 0.901], ["N", "2i", 0.349, 0.7064, 0.9482], ["N", "2i", 0.3924, 0.6444, 0.84], ["N", "2i", 0.4393, 0.5737, 0.7481], ["Cl", "2i", 0.1308, 0.3564, 0.6295]], "relaxed_in": "r²SCAN+rVV10", "starting_structure": "a measured one from the Crystallography Open Database"}, "ground_state": {"method": "r²SCAN+rVV10", "program": "dft", "energy_above_hull_meV_per_atom": 342, "magnetic_order": "none"}, "notes_on_the_results": {"notes": ["Without the coupling, neither edge is a threefold level that lies clear of the other bands, so no split-off energy is given.", "The remaining notes are on the crystal's structure and ground state.", "Its volume ends 7% smaller than in the measured structure from which it began. The calculation leaves out thermal and zero-point expansion."]}, "run_times": {"this_property": ["r²SCAN single point, 2 runs (44 atoms): 4 s (24 k-points) and 8 s (90 k-points) on 16 vCPUs (AMD EPYC).", "r²SCAN single point with band energies, 3 runs (44 atoms, 24 k-points): from 6 s (bands at 30 k-points) to 22 s (bands at 92 k-points) on 16 vCPUs, summing to 44 s.", "r²SCAN+SOC single point with band energies (44 atoms, 24 k-points, with a search for the band edges over many further k-points): 11 s on 16 vCPUs (AMD EPYC).", "Together these used 18 vCPU-minutes."]}}